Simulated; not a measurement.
{"formula": "SiO2", "space_group": "R-3", "property": "band gap", "method": {"name": "HSE06, without phonons or spin–orbit coupling, but for the values that name the coupling", "program": "dft"}, "notes": ["Coordinates of k are in the reciprocal axes of the conventional cell."], "caution": "The crystal's structure or ground state is in some doubt; see the notes after the results.", "values": {"band_gap_eV": 7.44, "gap_type": "indirect", "valence_top_at": "zone-boundary point k = (0, 1, 0.5)", "conduction_bottom_at": "Γ", "least_direct_gap_eV": 7.57, "least_direct_gap_at": "Γ", "band_gap_with_spin_orbit_eV": 7.44}, "measured": ["Measured on SiO2 (amorphous): band gap 8.9 eV (approximate).", "Measured on SiO2 (phase not stated): band gap 9.0 eV (indirect).", "Measured on SiO2 (amorphous, fused silica): band gap 9.0 eV (298 K).", "Measured on SiO2 (P42/mnm): optical gap 8.75 eV (single crystal, 290 K, optical absorption threshold)."], "structure": {"cell": {"a": 12.51, "c": 7.118}, "sites": [["Si", "18f", 0.0186, 0.2512, 0.036], ["O", "18f", 0.022, 0.7268, 0.7597], ["O", "18f", 0.0946, 0.8673, 0.0637]], "relaxed_in": "r²SCAN", "starting_structure": "a calculated one from the Materials Project"}, "ground_state": {"method": "r²SCAN", "program": "dft", "energy_above_hull_meV_per_atom": 16, "band_gap_eV": 6.44, "magnetic_order": "none"}, "notes_on_the_results": {"notes": ["Spin–orbit coupling doesn't change the gap in r²SCAN on this structure, and so is taken not to change HSE06's.", "The remaining notes are on the crystal's structure and ground state.", "The crystal lies 16 meV per atom above another structure of this formula, a measured one (COD 9005017) in space group P3_221."], "on_the_method": {"known_error": "In our tests on 19 crystals other than halides to which it gave over 6 eV, HSE06 missed the measured gap, mostly an edge of absorption, by 0.65 eV on average, and was usually too narrow."}}, "run_times": {"this_property": ["HSE06 single point with band energies (18 atoms, 3×3×3 k-mesh, bands at 3 k-points): 15 s on 16 vCPUs (AMD EPYC).", "r²SCAN+SOC single point with band energies (18 atoms, 28 k-points, with a search for the band edges over many further k-points): 19 s on 16 vCPUs (AMD EPYC).", "Together these used 9.1 vCPU-minutes.", "Of these, the runs added for a study of the band edges with spin–orbit coupling (methods run: r²SCAN+SOC) used 5.1 vCPU-minutes.", "A calculation may also rest on runs that weren't added for it."]}}